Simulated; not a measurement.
{"material": "amorphous SiO₂/largely crystalline HfO₂ with an oxide layer of 50% La and 50% Pm", "family": "dipole layers between amorphous silica and largely crystalline hafnia", "design": {"dopant": "La", "codopant": "Pm", "share": 50}, "added_cations_1e14_per_cm2": {"La": 3.63, "Pm": 3.63}, "method": "Learned potentials made this structure. NEP89 quenched the two films, and PET-MAD relaxed them, and then, with every mass set to 25 u, melted the middle of the stack at 5000 K, held it at 3200 K for 4.5 ps, cooled it to 1400 K in 9 ps and then to 100 K, and relaxed it. r²SCAN in our DFT code at 500 eV (PAW, Γ point, dipole correction) then relaxed it for up to 12 steps, towards 0.12 eV/Å. Atoms tagged 0 stayed where the potentials put them, and those tagged 2 moved as one body. The undoped stacks' and crystalline oxides' values were calculated beforehand in our DFT code, with the same PAW files. A threshold shift is the vacuum step of a blank, which is the same stack with a layer of HfO₂, less this stack's. The learned potential is poor for open 4f shells, so it melted La in place of Pm, and only the DFT relaxation tells the two apart. There Pm is trivalent, with its 4f electrons held in the core, so their levels are left out of the gap.", "check_against_measurements": "This method missed its check: for six elements, differences between mean shifts were 0.32 V off, where 0.25 was allowed and predicting no change gives 0.44. That supports a large change's direction, and not its size. The other quantities are unchecked. No measured shift was compared for Pm.", "limits": "There is no silicon channel, gate metal or fixed charge, and the layer was put at the interface by hand. The potentials have no explicit long-range electrostatics. PET-MAD's energies favour large dipoles more than r²SCAN's do, so it probably exaggerates differences between layers. The slab's free faces can set its gap. The melt's height is fixed by an assumed volume for each oxide, which the added thickness mostly repeats.", "note": "This is one small glass. Its step scatters from glass to glass by 0.6 to 1.2 V, depending on the layer, so only the mean of many is a prediction. A state's shares are as our DFT code divides it among the atoms, and another division would give other shares.", "caution": "Some of these results are doubtful; see the notes after them.", "zero_of_the_shifts": "The blank only adds HfO₂ to HfO₂, which should shift nothing, yet its vacuum step lies 0.26 ± 0.05 V from that of the stack with no layer, for an unknown cause. So the zero of these shifts is unsure by about that much, and those from the blank were mostly more negative than the measured ones.", "threshold_shift_of_all_cells_V": {"mean": -0.675, "standard_error": 0.064, "cells": 128, "mean_from_the_stack_with_no_layer": -0.411}, "r2SCAN": {"vacuum_step_hafnia_less_silica_eV": -0.595, "slab_gap_eV": 3.976, "highest_filled_state_shares": {"O": 0.94, "Si": 0.0, "Hf": 0.05, "Pm": 0.0, "La": 0.01}, "lowest_empty_state_shares": {"O": 0.43, "Si": 0.01, "Hf": 0.46, "Pm": 0.02, "La": 0.07}, "threshold_shift_V": -0.82, "largest_force_left_eV_per_angstrom": 0.111, "dopants": {"La": {"effective_coordination_number": 5.18, "oxygen_bond_angstrom": 2.425, "share_of_its_oxygens_on_Si": 0.45, "share_of_its_oxygens_on_Hf": 0.7}, "Pm": {"effective_coordination_number": 4.79, "oxygen_bond_angstrom": 2.343, "share_of_its_oxygens_on_Si": 0.79, "share_of_its_oxygens_on_Hf": 0.42}}, "Si_O_Si_bridges": 37, "oxygens_on_one_Si": 22, "O_O_bonds": 0}, "structure_from_the_learned_potentials": {"cell_angstrom": [10.5, 10.5, 29.0], "elements": "O O O O O Si Si O Si Si Si O Si Si O O O Si O Si Si O O Si Si Si O O O O O Si O O O O O O O O Si O O O Si O O O O O O O O Si O O O Si Si O Si Si Si O Si O Si O O O O O Hf O O O Hf O Hf O O O O O O O Hf O O O Hf Hf O O O O Hf O O O O O O Hf Hf O Hf O Hf O O Hf O O Hf Hf O O Hf O Hf O Hf O Hf O Hf O O Hf O Hf O O Hf O O O O O O O Hf Hf O Pm La O O O O O La O O La La O O O O Pm Pm Pm", "tags": "10101100000011110010110100110001001100111010000101011100101101001011011021122222121211221221222121211111111222211122211221121112221212122121121111111111111111111111", "positions_angstrom": [[9.809, 7.342, 10.751], [6.463, 9.793, 5.253], [4.941, 1.06, 13.276], [7.145, 3.904, 5.634], [3.735, 3.613, 13.68], [9.302, 0.771, 8.982], [5.062, 9.721, 6.091], [4.737, 3.018, 6.177], [2.286, 0.317, 6.17], [1.471, 7.931, 7.439], [6.609, 5.971, 8.526], [3.157, 4.156, 7.907], [9.653, 4.192, 13.818], [10.083, 5.849, 11.418], [1.182, 8.185, 9.043], [1.067, 5.899, 12.044], [5.326, 6.929, 8.151], [5.747, 4.28, 6.368], [10.028, 2.986, 12.829], [3.699, 2.698, 7.366], [0.258, 8.618, 10.299], [4.412, 2.784, 11.282], [3.79, 0.089, 5.534], [4.036, 6.915, 14.932], [8.681, 3.822, 6.202], [6.807, 9.943, 8.52], [9.846, 10.01, 9.907], [3.614, 0.393, 10.601], [4.597, 8.189, 5.981], [6.177, 4.528, 7.919], [0.676, 4.201, 8.546], [3.736, 1.869, 10.029], [8.748, 3.639, 7.821], [8.982, 10.395, 5.314], [9.284, 5.563, 12.89], [6.653, 6.294, 10.133], [1.889, 9.407, 6.882], [8.011, 6.479, 7.805], [9.706, 2.165, 9.767], [7.67, 0.735, 9.012], [2.168, 4.154, 9.164], [4.516, 2.015, 8.585], [3.882, 6.106, 16.3], [9.978, 0.842, 7.53], [9.97, 1.032, 5.914], [5.452, 10.163, 7.63], [8.366, 7.775, 5.491], [2.304, 2.671, 9.874], [2.732, 6.909, 7.187], [1.062, 9.121, 11.606], [0.962, 0.732, 5.306], [1.975, 9.769, 14.562], [0.42, 1.414, 14.973], [0.519, 10.264, 15.123], [9.45, 2.54, 5.554], [2.49, 1.681, 7.044], [4.759, 7.76, 11.516], [7.912, 9.303, 5.832], [6.271, 7.766, 10.848], [6.499, 8.994, 9.792], [9.066, 6.73, 6.546], [6.492, 1.011, 13.969], [4.341, 6.862, 6.842], [4.889, 5.607, 5.937], [3.968, 2.273, 12.767], [9.337, 5.275, 5.864], [9.75, 3.707, 9.123], [7.251, 7.973, 12.122], [0.046, 7.358, 6.876], [2.652, 5.362, 10.05], [9.481, 4.742, 10.356], [7.828, 9.237, 7.466], [9.545, 9.5, 22.207], [2.565, 4.775, 18.299], [7.678, 7.476, 15.298], [0.158, 0.75, 21.928], [6.876, 7.75, 23.298], [5.725, 2.5, 23.737], [4.286, 2.498, 22.218], [2.917, 9.492, 23.68], [7.039, 9.61, 19.486], [0.473, 6.001, 23.743], [8.93, 7.675, 18.032], [5.726, 6.004, 23.737], [2.598, 8.448, 17.688], [2.953, 2.408, 16.179], [6.877, 4.251, 23.303], [2.916, 5.995, 23.691], [4.581, 9.325, 20.162], [0.158, 4.248, 21.931], [9.542, 2.5, 22.21], [8.68, 5.78, 18.539], [2.88, 0.749, 21.732], [5.405, 4.248, 21.922], [2.917, 2.491, 23.696], [9.737, 2.154, 20.019], [9.544, 6.0, 22.206], [1.791, 2.955, 19.912], [0.473, 2.498, 23.747], [4.993, 3.742, 17.8], [3.12, 0.782, 18.812], [0.406, 9.784, 16.653], [4.448, 6.242, 20.002], [6.482, 8.002, 13.954], [0.995, 4.841, 19.671], [5.408, 0.228, 17.529], [1.109, 1.084, 19.696], [5.407, 7.746, 21.912], [4.288, 5.996, 22.217], [2.883, 7.736, 21.732], [8.164, 2.504, 23.675], [1.891, 2.814, 14.595], [5.412, 7.709, 17.998], [5.298, 6.206, 14.089], [1.625, 7.746, 23.317], [1.624, 4.245, 23.323], [8.133, 4.25, 21.718], [0.97, 1.766, 17.859], [3.438, 6.68, 18.269], [8.133, 0.754, 21.718], [6.874, 0.751, 23.301], [6.983, 5.864, 19.652], [0.505, 8.141, 17.903], [8.164, 9.501, 23.668], [3.111, 2.864, 18.247], [1.494, 6.795, 19.174], [8.45, 0.63, 19.531], [2.881, 4.238, 21.739], [0.474, 9.498, 23.744], [4.29, 9.497, 22.209], [9.747, 5.859, 20.173], [1.626, 0.746, 23.319], [7.568, 4.172, 17.784], [0.161, 7.751, 21.923], [6.143, 3.875, 19.414], [5.725, 9.5, 23.731], [8.165, 6.004, 23.67], [6.866, 1.992, 19.548], [8.135, 7.748, 21.716], [2.761, 6.946, 13.916], [4.489, 2.598, 19.996], [5.403, 0.75, 21.916], [5.169, 0.595, 19.442], [6.031, 7.743, 19.845], [7.596, 1.202, 12.824], [9.707, 0.84, 12.383], [0.379, 7.243, 14.227], [8.547, 4.028, 14.97], [0.521, 6.992, 16.358], [9.907, 9.63, 14.134], [2.469, 1.617, 12.97], [10.277, 4.529, 18.124], [7.254, 9.246, 16.935], [4.609, 8.455, 14.981], [6.637, 9.989, 14.549], [9.53, 2.651, 16.94], [6.155, 4.259, 15.752], [8.473, 0.696, 17.563], [6.422, 2.136, 15.109], [10.214, 9.958, 19.688], [0.623, 4.39, 14.646], [3.193, 9.58, 12.395], [3.398, 10.209, 16.574], [3.485, 5.633, 12.016]]}, "structure_after_r2SCAN": {"cell_angstrom": [10.5, 10.5, 29.0], "elements": "O O O O O Si Si O Si Si Si O Si Si O O O Si O Si Si O O Si Si Si O O O O O Si O O O O O O O O Si O O O Si O O O O O O O O Si O O O Si Si O Si Si Si O Si O Si O O O O O Hf O O O Hf O Hf O O O O O O O Hf O O O Hf Hf O O O O Hf O O O O O O Hf Hf O Hf O Hf O O Hf O O Hf Hf O O Hf O Hf O Hf O Hf O Hf O O Hf O Hf O O Hf O O O O O O O Hf Hf O Pm La O O O O O La O O La La O O O O Pm Pm Pm", "tags": "10101100000011110010110100110001001100111010000101011100101101001011011021122222121211221221222121211111111222211122211221121112221212122121121111111111111111111111", "positions_angstrom": [[9.81, 7.498, 10.704], [6.463, 9.793, 5.253], [5.015, 1.182, 13.148], [7.145, 3.904, 5.634], [3.797, 3.817, 13.442], [9.294, 0.831, 8.985], [5.062, 9.721, 6.091], [4.737, 3.018, 6.177], [2.286, 0.317, 6.17], [1.471, 7.931, 7.439], [6.609, 5.971, 8.526], [3.157, 4.156, 7.907], [9.743, 4.353, 13.625], [10.097, 5.99, 11.306], [1.195, 8.246, 9.031], [1.084, 6.028, 11.912], [5.326, 6.929, 8.151], [5.747, 4.28, 6.368], [10.206, 3.19, 12.62], [3.699, 2.698, 7.366], [0.311, 8.737, 10.297], [4.494, 2.81, 11.137], [3.79, 0.089, 5.534], [3.964, 7.246, 14.734], [8.681, 3.822, 6.202], [6.807, 9.943, 8.52], [9.891, 10.125, 9.941], [3.618, 0.379, 10.577], [4.597, 8.189, 5.981], [6.177, 4.528, 7.919], [0.676, 4.201, 8.546], [3.733, 1.849, 10.005], [8.748, 3.639, 7.821], [8.982, 10.395, 5.314], [9.299, 5.721, 12.76], [6.637, 6.298, 10.124], [1.889, 9.407, 6.882], [8.011, 6.479, 7.805], [9.676, 2.226, 9.779], [7.668, 0.75, 8.983], [2.174, 4.139, 9.172], [4.516, 2.015, 8.585], [3.715, 6.514, 16.114], [9.978, 0.842, 7.53], [9.97, 1.032, 5.914], [5.452, 10.163, 7.63], [8.366, 7.775, 5.491], [2.291, 2.64, 9.849], [2.732, 6.909, 7.187], [1.133, 9.227, 11.597], [0.962, 0.732, 5.306], [2.056, 10.063, 14.477], [0.439, 1.661, 14.735], [0.584, 10.534, 15.003], [9.45, 2.54, 5.554], [2.49, 1.681, 7.044], [4.731, 7.816, 11.456], [7.912, 9.303, 5.832], [6.244, 7.774, 10.808], [6.506, 9.001, 9.775], [9.066, 6.73, 6.546], [6.59, 1.172, 13.768], [4.341, 6.862, 6.842], [4.889, 5.607, 5.937], [4.043, 2.399, 12.632], [9.337, 5.275, 5.864], [9.74, 3.761, 9.119], [7.263, 7.975, 12.051], [0.046, 7.358, 6.876], [2.69, 5.343, 10.03], [9.458, 4.881, 10.265], [7.828, 9.237, 7.466], [9.615, 9.852, 21.903], [2.618, 5.11, 18.085], [7.689, 7.569, 15.159], [0.228, 1.102, 21.624], [6.946, 8.101, 22.994], [5.795, 2.851, 23.434], [4.356, 2.85, 21.914], [2.987, 9.843, 23.376], [7.078, 9.982, 19.229], [0.543, 6.352, 23.44], [8.915, 8.092, 17.913], [5.796, 6.355, 23.434], [2.597, 8.84, 17.559], [3.05, 2.59, 15.926], [6.947, 4.602, 23.0], [2.986, 6.346, 23.388], [4.643, 9.661, 19.862], [0.228, 4.6, 21.627], [9.612, 2.852, 21.906], [8.739, 6.142, 18.223], [2.95, 1.1, 21.429], [5.476, 4.6, 21.618], [2.987, 2.842, 23.392], [9.802, 2.487, 19.705], [9.614, 6.352, 21.902], [1.858, 3.27, 19.679], [0.543, 2.849, 23.443], [5.04, 4.096, 17.482], [3.187, 1.114, 18.528], [0.491, 10.184, 16.559], [4.533, 6.577, 19.734], [6.494, 8.158, 13.844], [1.019, 5.146, 19.398], [5.452, 0.532, 17.239], [1.198, 1.424, 19.414], [5.477, 8.098, 21.608], [4.358, 6.348, 21.913], [2.953, 8.088, 21.428], [8.234, 2.855, 23.372], [1.948, 3.02, 14.392], [5.468, 8.056, 17.729], [5.213, 6.433, 13.97], [1.695, 8.097, 23.013], [1.694, 4.597, 23.019], [8.203, 4.602, 21.415], [1.081, 2.179, 17.597], [3.436, 7.056, 18.074], [8.203, 1.106, 21.414], [6.944, 1.102, 22.997], [7.049, 6.193, 19.344], [0.514, 8.572, 17.845], [8.234, 9.852, 23.364], [3.168, 3.209, 17.984], [1.519, 7.119, 18.975], [8.496, 0.979, 19.255], [2.951, 4.589, 21.435], [0.544, 9.849, 23.441], [4.36, 9.848, 21.906], [9.777, 6.195, 19.87], [1.696, 1.098, 23.015], [7.623, 4.5, 17.494], [0.231, 8.102, 21.619], [6.205, 4.232, 19.093], [5.796, 9.852, 23.427], [8.235, 6.355, 23.366], [6.936, 2.338, 19.228], [8.205, 8.099, 21.412], [2.71, 7.283, 13.689], [4.561, 2.946, 19.685], [5.474, 1.102, 21.612], [5.244, 0.926, 19.145], [6.119, 8.077, 19.561], [7.722, 1.355, 12.646], [9.818, 1.042, 12.302], [0.275, 7.456, 14.12], [8.602, 4.159, 14.731], [0.404, 7.424, 16.247], [9.977, 9.86, 14.027], [2.551, 1.749, 12.853], [10.327, 4.877, 17.832], [7.31, 9.563, 16.712], [4.571, 8.776, 14.712], [6.763, 10.146, 14.343], [9.578, 2.977, 16.702], [6.235, 4.474, 15.464], [8.541, 0.993, 17.297], [6.518, 2.328, 14.875], [10.3, 10.254, 19.407], [0.662, 4.6, 14.515], [3.213, 9.699, 12.422], [3.419, 10.528, 16.412], [3.406, 5.834, 11.975]]}, "notes_on_the_results": {"known_limit": "Where our DFT code holds a lanthanide's 4f shell in the core, it uses pslibrary's PAW files with an added f projector. That projector was set by agreement with VASP, so a repeat in VASP isn't wholly independent. "}, "run_times": ["melt and quench of 2 cells with the learned potential PET-MAD, 64 runs (164 atoms): 2,078 to 4,706 s each on 4 vCPUs (AMD EPYC, Intel Xeon).", "r²SCAN relaxation in our DFT code, 128 runs (164 atoms): 149 to 1,070 s each on 16 vCPUs (AMD EPYC, Intel Xeon).", "HSE06 single point in our DFT code, 4 runs (164 atoms): 526 to 915 s each on 16 vCPUs (AMD EPYC, Intel Xeon)."]}